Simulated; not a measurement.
{"formula": "Cs2Tl3Sb", "space_group": "C2/c", "property": "band gap", "method": {"name": "HSE06, without phonons or spin–orbit coupling, but for the values that name the coupling", "program": "dft", "known_error": "In our tests HSE06 closed several narrow gaps, of up to 0.3 eV, and an optical one of 0.75 eV. A zero can also be false where the real crystal has a lower symmetry."}, "values": {"band_gap_eV": 0.0, "band_gap_with_spin_orbit_eV": 0.0}, "structure": {"cell": {"a": 15.021, "b": 8.112, "c": 9.068, "beta": 107.53}, "sites": [["Cs", "8f", 0.1565, 0.0049, 0.0786], ["Tl", "4e", 0, 0.3071, 0.25], ["Tl", "8f", 0.1198, 0.4965, 0.5594], ["Sb", "4e", 0, 0.6864, 0.25]], "relaxed_in": "r²SCAN", "starting_structure": "a calculated one from the Alexandria database"}, "ground_state": {"method": "r²SCAN", "program": "dft", "energy_above_hull_meV_per_atom": 24, "band_gap_eV": 0.0, "band_gap_with_spin_orbit_eV": 0.0, "magnetic_order": "none"}, "notes_on_the_results": {"notes": ["When HSE06 is made self-consistent with spin–orbit coupling, there is still no gap."]}, "run_times": {"this_property": ["HSE06 single point with band energies (12 atoms, 30 k-points, bands at 10 k-points): 31 s on 32 vCPUs (Intel Xeon).", "r²SCAN+SOC single point with band energies (12 atoms, 72 k-points, with a search for the band edges over many further k-points): 63 s on 16 vCPUs (Intel Xeon).", "HSE06+SOC single point with band energies (12 atoms, 30 k-points, bands at 4 k-points): 6.6 min on 16 vCPUs (Intel Xeon).", "Together these used 2.3 vCPU-hours."]}}